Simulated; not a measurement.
{"what": "The least recoil energy that knocks I off a surface, as in sputtering and in the ion step of plasma atomic layer etching", "surface": "Si(111), with one H on each top Si atom, then modified (H replaced by I: 6 in the cell, or 5.2 per nm²)", "kick": "It's given to the I atom, along the outward normal.", "series": "Other records change the material, its ending, the modifier, its coverage, the kicked atoms or the angle.", "method": "Born–Oppenheimer molecular dynamics in plane-wave PAW DFT, with r²SCAN in VASP, a cutoff of 400 eV and no dipole correction. It has a shifted 2×2 mesh, Gaussian smearing of 0.08 eV, whose free energy it follows, and the PAW files H, I and Si.", "search": "The kicked atoms are given one common velocity, and the rest start still, at 0 K. Velocity Verlet moves them on VASP's forces, with no thermostat and a time step that keeps each move under about 0.1 Å. As bonds stretch, the electrons are solved again from spin-polarised starts, and a lower state is taken. A trial near the threshold then goes back to about where that state became the lower. The energy that it still gains is added to the outward motion of the kicked atoms and their ligands. A trial ends once the leading atom has turned back, or has come clear, with whatever it carries, by 2.5 Å more than the covalent radii's sum and at least 4 Å, or by 0.8 Å less once it's over the whole slab and pulled by under 0.2 eV/Å. One that does neither in 1.6 ps or 700 steps, or that nears the slab's next image, counts as not leaving. One that is clear counts as leaving if it has energy to spare. That is its kinetic energy along the normal, less the binding that remains and the numerical drift of the total energy, of which a hot molecule, or one with atoms that weren't kicked, is charged only its rise's share. The binding comes from the slab and the fragment calculated apart, each neutral and as it stands. Kicks are tried until one that takes it off and one that doesn't lie within 6%. That assumes that a stronger kick never does less, which can fail where the atom runs into others or can take them with it. Where that seemed likely, a weaker kick was tried too.", "limits": "This is one site and one direction, and counts only the first flight. What leaves is taken to be neutral, and the electrons stay in their lowest state that was found. Their total spin is free to change, which a real flight may be too quick for, and would then cost more. There are no vibrations, which would spread the threshold, and no spin–orbit coupling, which would lower it for a heavy open-shell atom. It isn't the ion energy at which sputtering begins, since an ion passes on only part of its energy, and that has to be turned outwards.", "check_against_measurements": "Three thresholds in r²SCAN were checked against electron-beam damage. A threshold's largest part is the energy to free an atom, which was checked by 24 elements' cohesive energies, without zero-point or spin–orbit terms. In r²SCAN those are a mean of 0.36 eV (6%) off, and the differences between elements 0.51 eV (25%), of which 94% have the right sign. The three thresholds meet the marks that were set beforehand, but those differences miss theirs, of 20%, so a comparison between elemental solids is rough. Its bonds to other elements weren't checked.", "slab": "H₁₂I₆Si₅₄, over 115 Å². The slab was cut from the bulk crystal, with 3 bilayers and an H-capped back. The lowest bilayer and its H are held. The modified layer is the lowest, in r²SCAN+rVV10 in our DFT code, of those that learned potentials proposed after 6,949 trial structures. A plasma leaves a layer that is less ordered, and often thicker. Its lattice is r²SCAN+rVV10's, from our DFT code. Its free atoms were relaxed in r²SCAN in VASP, to a largest force of 0.03 eV/Å.", "threshold_in_r²SCAN": {"eV": 3.63, "between_eV": [3.507, 3.7], "found": "where the spare energy vanishes, by interpolation", "the_I_leaves_just_above_it_as": "I", "ratio_to_the_frozen_removal_energy": 1.32}, "the_kicked_atoms": {"about": "In r²SCAN, before the kick. Bonds are judged by distance, up to 1.25 times the covalent radii's sum, but none is counted between a compound's cations, and only one for an H on a non-metal. Bader's charges scatter by about 0.1 e between like atoms, and divide a bond between the host's own atoms unreliably.", "kicked_mass_Da": 126.9, "depth_of_the_I_under_the_highest_atom_Å": 0.0, "bonds_to_the_rest_Å": {"I–Si": [2.46]}, "Bader_charges_e": {"the_kicked_I": -0.5, "mean_of_the_atoms_that_hold_it": {"Si": 0.37}}, "the_slab's_gap_on_these_k_points_eV": 1.16}, "frozen_removal_energy": {"about": "The energy to take the kicked atoms far away with every atom frozen, theirs and the slab's, as single points on the r²SCAN structure. The slab and the free atoms are each neutral, and each the lowest that a few starting spins led to. The other methods start from r²SCAN's electronic states, and only rVV10 has long-range dispersion. Nothing relaxes, so it's more than a desorption energy.", "eV": {"r²SCAN": 2.75, "r²SCAN+rVV10": 2.98, "PBEsol": 3.07, "RPBE": 2.29, "HSE06": 2.72}, "the_methods": "agree that it costs energy", "spread_eV": 0.78, "spread_%_of_r²SCAN's": 28.4, "moments_in_r²SCAN_μB": {"free I": 1, "the slab that is left": 1.0}}, "trials_in_r²SCAN": [{"kick_eV": 3.507, "outcome": "I comes clear, but would fall back", "after_fs": 263, "steps_calculated": 120, "highest_rise_Å": 2.79, "kinetic_energy_along_the_normal_eV": 0.2, "binding_that_remains_eV": 0.37, "spare_eV": -0.18, "gained_by_changes_of_spin_state_eV": 0.03, "drift_of_the_total_energy_%_of_the_kick": 0.0}, {"kick_eV": 3.7, "outcome": "I leaves", "after_fs": 199, "steps_calculated": 91, "highest_rise_Å": 2.63, "kinetic_energy_along_the_normal_eV": 0.37, "binding_that_remains_eV": 0.26, "spare_eV": 0.1, "gained_by_changes_of_spin_state_eV": 0.03, "drift_of_the_total_energy_%_of_the_kick": 0.4}, {"kick_eV": 3.903, "outcome": "I leaves", "after_fs": 172, "steps_calculated": 79, "highest_rise_Å": 2.59, "kinetic_energy_along_the_normal_eV": 0.57, "binding_that_remains_eV": 0.32, "spare_eV": 0.25, "gained_by_changes_of_spin_state_eV": 0.02, "drift_of_the_total_energy_%_of_the_kick": -0.1}, {"kick_eV": 4.149, "outcome": "I leaves", "after_fs": 164, "steps_calculated": 75, "highest_rise_Å": 2.68, "kinetic_energy_along_the_normal_eV": 0.81, "binding_that_remains_eV": 0.32, "spare_eV": 0.48, "gained_by_changes_of_spin_state_eV": 0.01, "drift_of_the_total_energy_%_of_the_kick": 0.3}], "the_slowest_flight_that_left": {"about": "In r²SCAN, after the kick of 3.7 eV. The rise, the kinetic energy and the pull are along the normal, for the centre of mass of the kicked atoms with any ligands that hung on them, less any that have broken away. Their moment is that within the PAW spheres, which hold only part of it.", "columns": ["fs", "rise_Å", "kinetic_energy_eV", "the_cell's_potential_energy_eV", "pull_back_eV_per_Å", "moment_μB"], "rows": [[22.79, 0.52, 3.02, 0.6, 1.86, 0.0], [49.19, 1.04, 2.04, 1.37, 1.88, 0.0], [79.99, 1.51, 1.18, 2.26, 1.65, 0.0], [123.99, 2.01, 0.62, 2.98, 0.68, 0.35], [183.39, 2.51, 0.39, 2.66, 0.16, 0.4]], "hardest_pull_eV_per_Å": 1.91, "at_a_rise_of_Å": 0.75, "as_I_comes_clear": {"angle_from_the_normal_deg": 5, "kinetic_energy_of_its_sideways_motion_eV": 0.0, "kinetic_energy_of_the_slab_eV": 0.75, "largest_move_of_an_atom_of_the_slab_Å": 0.18}}, "least_energy_of_a_particle_that_could_give_the_kick": {"about": "By the kinematics of one elastic head-on collision, from the r²SCAN threshold. They hold only for one direct hit from behind the atom, as by an electron that has crossed a thin foil, and aren't thresholds for a plasma's ions.", "an_ion_eV": {"He": 30.6, "Ne": 7.66, "Ar": 4.98, "Kr": 3.79, "Xe": 3.63}, "an_electron_keV": 179.0}, "tests_of_the_method": {"The frozen removal energy in r²SCAN on a Γ-centred 3×3 mesh": {"eV": 2.75, "difference_eV": 0.0, "difference_%": 0.1}}, "structure": {"about": "In Å, with atoms counted from 0.", "cell": [[11.531, 0.0, 0.0], [-5.766, 9.986, 0.0], [0.0, 0.0, 25.0]], "symbols": ["Si", "Si", "Si", "Si", "Si", "Si", "Si", "Si", "Si", "Si", "Si", "Si", "Si", "Si", "Si", "Si", "Si", "Si", "H", "H", "H", "H", "H", "H", "H", "H", "H", "Si", "Si", "Si", "Si", "Si", "Si", "Si", "Si", "Si", "Si", "Si", "Si", "Si", "Si", "Si", "Si", "Si", "Si", "Si", "Si", "Si", "Si", "Si", "Si", "Si", "Si", "Si", "Si", "Si", "Si", "Si", "Si", "Si", "Si", "Si", "Si", "I", "H", "I", "I", "H", "H", "I", "I", "I"], "positions": [[1.922, 7.767, 3.496], [5.766, 1.11, 3.496], [3.844, 4.438, 3.496], [5.766, 7.767, 3.496], [9.609, 1.11, 3.496], [7.687, 4.438, 3.496], [-1.922, 7.767, 3.496], [1.922, 1.11, 3.496], [0.0, 4.438, 3.496], [0.0, 6.658, 4.28], [3.844, 0.0, 4.28], [1.922, 3.329, 4.28], [3.844, 6.658, 4.28], [7.687, 0.0, 4.28], [5.766, 3.329, 4.28], [-3.844, 6.658, 4.28], [0.0, 0.0, 4.28], [-1.922, 3.329, 4.28], [1.922, 7.767, 2.0], [5.766, 1.11, 2.0], [3.844, 4.438, 2.0], [5.766, 7.767, 2.0], [9.609, 1.11, 2.0], [7.687, 4.438, 2.0], [-1.922, 7.767, 2.0], [1.922, 1.11, 2.0], [0.0, 4.438, 2.0], [3.845, 6.657, 6.632], [7.687, 0.002, 6.619], [5.761, 3.332, 6.635], [-3.848, 6.661, 6.635], [-5.764, 9.986, 6.631], [-1.923, 3.33, 6.619], [-0.001, 6.659, 6.619], [3.839, 0.004, 6.635], [1.923, 3.329, 6.632], [1.918, 5.551, 7.405], [0.0, 8.878, 7.398], [3.844, 2.22, 7.441], [5.766, 5.549, 7.441], [3.84, 8.879, 7.405], [7.688, 2.22, 7.397], [-1.922, 5.549, 7.398], [-3.844, 8.878, 7.441], [-0.003, 2.222, 7.406], [5.768, 5.547, 9.816], [3.827, 8.887, 9.752], [7.704, 2.209, 9.744], [-1.905, 5.538, 9.744], [-3.841, 8.875, 9.816], [-0.017, 2.23, 9.752], [1.905, 5.558, 9.752], [0.017, 8.867, 9.743], [3.846, 2.218, 9.816], [3.817, 4.454, 10.538], [1.927, 7.765, 10.547], [5.792, 1.094, 10.517], [7.714, 4.423, 10.517], [5.739, 7.783, 10.538], [9.614, 1.107, 10.547], [0.005, 4.436, 10.547], [-1.895, 7.752, 10.517], [1.895, 1.126, 10.538], [-1.683, 7.635, 12.969], [1.917, 7.771, 12.034], [6.004, 0.977, 12.969], [1.696, 1.246, 12.99], [-0.005, 4.442, 12.034], [-1.927, 1.113, 12.034], [3.617, 4.574, 12.991], [7.925, 4.304, 12.969], [5.539, 7.903, 12.99]], "held_atoms": [0, 1, 2, 3, 4, 5, 6, 7, 8, 9, 10, 11, 12, 13, 14, 15, 16, 17, 18, 19, 20, 21, 22, 23, 24, 25, 26], "kicked_atoms": [66], "direction_of_the_kick": [0, 0, 1], "moves_of_over_0.2_Å_by_the_end_of_the_trial_at_3.7_eV": {"I 66": [0.08, -0.04, 2.63]}}, "run_times": ["r²SCAN relaxation in VASP (72 atoms): 341 s on 32 vCPUs (AMD EPYC).", "single point in VASP (r²SCAN), 8 runs (71 to 72 atoms): 53 to 485 s each on 32 vCPUs (AMD EPYC, Intel Xeon).", "single points of a free atom or molecule in VASP, in several spin states (r²SCAN) (1 atoms): 58 s on 16 vCPUs (Intel Xeon).", "a leg of a r²SCAN trajectory in VASP, 6 runs (72 atoms): 1,194 to 4,612 s each on 32 vCPUs (AMD EPYC, Intel Xeon).", "single points in VASP (r²SCAN, r²SCAN+rVV10, PBEsol, RPBE), 2 runs (71 to 72 atoms): 156 to 334 s each on 32 vCPUs (AMD EPYC).", "single points of a free atom or molecule in VASP, in several spin states (r²SCAN, r²SCAN+rVV10, PBEsol, RPBE) (1 atoms): 73 s on 16 vCPUs (AMD EPYC).", "r²SCAN single point in VASP, with Bader's charges by critic2 (72 atoms): 86 s on 32 vCPUs (AMD EPYC).", "single points in VASP (r²SCAN, HSE06), 2 runs (71 to 72 atoms): 1,043 to 2,088 s each on 32 vCPUs (AMD EPYC, Intel Xeon).", "single points of a free atom or molecule in VASP, in several spin states (r²SCAN, HSE06) (1 atoms): 51 s on 16 vCPUs (AMD EPYC)."]}